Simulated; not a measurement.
{"formula": "BiVO4", "space_group": "I4_1/a", "property": "refractive index and optical absorption", "method": {"name": "r²SCAN by independent particles, moved to HSE06's gap, without excitons, local fields, phonons or spin–orbit coupling", "program": "dft", "known_error": "In our tests on 54 crystals with direct gaps over 1.2 eV, it missed the refractive index measured below the gap by 3% on average, while Abbe numbers were about a quarter too high, and absorption near the edge was often only half the measured."}, "notes": ["If p, d or f levels of Bi form a band edge, spin–orbit coupling mixes them, which can shrink the spread between polarisations.", "The onsets share the error of HSE06's gap. In our tests on 25 oxides of early transition metals to which it gave 2 to 4 eV, HSE06 missed the measured gap, mostly an edge of absorption, by 0.4 eV on average, and was usually too wide.", "Coordinates of k are in the reciprocal axes of the conventional cell.", "The remaining notes are on the crystal's structure and ground state.", "With spin–orbit coupling a gap in r²SCAN is usually too narrow, so it needn't be nearer the real one than the gap without."], "caution": "Some of these results are doubtful; see the notes after them.", "structure": {"origin_choice": 2, "cell": {"a": 5.121, "c": 11.621}, "sites": [["Bi", "4a", 0, 0.25, 0.125], ["V", "4b", 0, 0.25, 0.625], ["O", "16f", 0.1391, 0.0011, 0.7037]], "relaxed_in": "r²SCAN", "starting_structure": "a calculated one from the Materials Project"}, "values": {"refractive_index_at_long_wavelengths": 2.47, "electronic_permittivity": 6.11, "refractive_index_at_589_nm": 2.61, "refractive_index_at_589_nm_by_polarisation": {"across c": 2.68, "along c": 2.47}, "birefringence_at_long_wavelengths": 0.155, "birefringence_at_589_nm": 0.21, "abbe_number": 13, "onset_of_direct_absorption_at_1_per_μm_eV": 3.37, "onset_above_band_gap_eV": 0.08, "onset_of_direct_absorption_at_10_per_μm_eV": 3.41, "direct_absorption_at_589_nm_per_μm": 0, "efficiency_of_an_ideal_solar_cell_0.5_μm_thick_by_direct_absorption_percent": 1.8}, "measured": ["Measured on BiVO4 (phase not stated): refractive index 2.45 (single crystal, at 670 nm, mean refractive index).", "Measured on BiVO4 (phase not stated): refractive index 2.45 (at 670 nm, mean index)."], "ground_state": {"method": "r²SCAN", "program": "dft", "energy_above_hull_meV_per_atom": 0, "magnetic_order": "none"}, "notes_on_the_results": {"notes": ["Every transition is moved up by 0.88 eV, which makes the least direct gap 3.37 eV, as in HSE06. The band gap in HSE06 is 3.29 eV, and without phonons nothing is absorbed between the two.", "The transition across r²SCAN's least direct gap, at a point near k = (0.46, 0.11, 0), is allowed: its Kane energy 2|p|²/m is 1.6 eV, as a mean over polarisations (2.3 across c and 0.00 along c).", "Some polarisation reaches 1 per μm at 3.37 eV, and at 3.83 eV all of them do, a spread of 0.46 eV. By axis, it is first reached at 3.37 eV across c and 3.83 eV along c.", "Up to 10 eV, the mean ε₂, smoothed, has peaks of 4.5 at 3.6 eV, 6.7 at 5.3 eV and 9.3 at 7.4 eV.", "Spin–orbit coupling, which is left out, narrows the least direct gap by 0.19 eV, and may move the onsets by as much.", "The remaining notes are on the crystal's structure and ground state.", "The crystal's relaxation began in space group C2/c with 12 atoms in the primitive cell, and ended within 0.03 Å of the higher symmetry of space group I4_1/a.", "Without spin–orbit coupling, a wide gap in r²SCAN of an oxide of Bi is typically within about 10% of the measured edge of absorption."]}, "run_times": {"this_property": ["HSE06 single point with band energies (12 atoms, 75 k-points, bands at 5 k-points): 47 s on 16 vCPUs (Intel Xeon).", "r²SCAN single point with independent-particle optics, 2 runs (12 atoms, 128 k-points): 13 s (1 k-point for the optics, 28 empty bands) and 2.3 min (45 empty bands) on 4 vCPUs (Intel Xeon).", "Together these used 23 vCPU-minutes."]}}